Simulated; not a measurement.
{"formula": "Mg5IrAg4", "space_group": "P4/mmm", "property": "plasma frequency and Fermi velocity", "method": {"name": "r²SCAN", "program": "The DFT code and BoltzTraP2 26.3.1", "known_error": "In our tests on 28 metals, its plasma frequencies missed the measured ones by 13% in the median and were mostly too high, most of all in the magnets Fe and FeSn, at 1.7 and 2.6 times the measured."}, "notes": ["BoltzTraP2 interpolated the bands from 1965 irreducible k-points. The sums over the Fermi surface are at 300 K, without spin–orbit coupling. The plasma frequency is Drude's, unscreened. All electrons are taken to have one mean free path λ, which isn't calculated. Correlations that make electrons heavier are left out."], "values": {"plasma_frequency_eV": 6.72, "rms_fermi_velocity_1e5_m_per_s": 10.2, "resistivity_times_mean_free_path_1e-16_ohm_m2": 11.7, "lowest_plasma_frequency_eV": 6.64, "highest_plasma_frequency_eV": 6.75, "resistivity_times_mean_free_path_along_best_axis_1e-16_ohm_m2": 11.5, "resistivity_times_mean_free_path_along_worst_axis_1e-16_ohm_m2": 12.0}, "structure": {"cell": {"a": 3.22, "c": 16.669}, "sites": [["Mg", "1a", 0, 0, 0], ["Mg", "2g", 0, 0, 0.2062], ["Mg", "2g", 0, 0, 0.4139], ["Ir", "1d", 0.5, 0.5, 0.5], ["Ag", "2h", 0.5, 0.5, 0.103], ["Ag", "2h", 0.5, 0.5, 0.3098]], "relaxed_in": "r²SCAN", "starting_structure": "a calculated one from the Alexandria database"}, "ground_state": {"method": "r²SCAN", "program": "dft", "energy_above_hull_meV_per_atom": 2, "magnetic_order": "none"}, "notes_on_the_results": {"notes": ["The plasma frequency is 6.75 eV in the ab plane and 6.64 along c, with a root mean square of 6.72. On their own k-mesh, these sums have 0.28 states per eV and atom at the Fermi level.", "The resistivity times λ is 11.5 × 10⁻¹⁶ Ω m² in the ab plane and 12.0 along c, with a harmonic mean of 11.7."]}, "run_times": {"this_property": ["r²SCAN single point with band energies (10 atoms, 288 k-points, bands at 56 k-points): 17 s on 4 vCPUs (AMD EPYC).", "r²SCAN single point with band energies, 9 runs (10 atoms, 288 k-points): from 9 s (bands at 132 k-points) to 25 s (bands at 983 k-points) on 16 vCPUs (AMD EPYC), summing to 2.5 min.", "BoltzTraP2, band interpolation and Boltzmann transport, 5 runs (10 atoms, 8 bands): from 14 s (56 irreducible k-points) to 39 s (1,965 irreducible k-points) on 4 vCPUs (AMD EPYC), summing to 1.8 min.", "Together these used 48 vCPU-minutes."]}}